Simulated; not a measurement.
{"material": "amorphous B₇₂Si₂₀C₈ at 2.234 g/cm³", "nominal_atomic_percent": {"B": 72.0, "C": 8.0, "Si": 20.0}, "how_its_cells_were_made": "Learned potentials (NEPs) cooled 6 melts of about 100 atoms (starting temperature 2700 to 2900 K) at 5.9 to 6.3 K/ps, at the stated density. Of several coolings of each, the amorphous one of lowest energy was annealed by the learned potential PET-MAD. The amorphous ones were 6 from NEP89. VASP, in r²SCAN+rVV10 without spin, then relaxed each glass's atoms at 0 K. Springs hindered gas molecules from forming while it was hot. The density is an input. So fast a quench leaves far more dangling bonds than a real film has, and the composition may really crystallise or unmix.", "cell": "Number 3 of 6. One cell's values scatter about the glass's.", "atoms_in_the_cell": {"B": 72, "C": 8, "Si": 20}, "structure": {"method": "A learned potential's quench, last relaxed in r²SCAN+rVV10 by our DFT code.", "cubic_cell_side_angstrom": 10.22, "positions_angstrom": {"B": [[5.07, 3.52, 0.38], [4.67, 6.14, 8.29], [4.6, 0.99, 8.57], [4.09, 7.75, 6.15], [0.85, 9.12, 2.28], [2.29, 2.59, 7.61], [4.18, 0.57, 2.59], [1.16, 5.82, 1.32], [1.8, 0.83, 7.51], [2.24, 4.31, 7.55], [3.14, 0.03, 8.23], [1.17, 7.86, 3.42], [2.5, 2.94, 1.71], [8.67, 4.99, 7.26], [9.9, 6.13, 5.38], [2.08, 6.39, 2.79], [3.49, 1.42, 7.22], [3.02, 6.97, 7.97], [4.11, 6.06, 5.66], [6.54, 6.39, 0.86], [5.98, 2.07, 0.99], [3.35, 3.17, 0.21], [5.8, 3.53, 2.08], [5.33, 6.34, 2.21], [7.64, 3.65, 6.78], [9.43, 3.51, 6.41], [7.18, 7.51, 4.09], [8.58, 2.16, 6.88], [5.79, 7.95, 1.55], [3.42, 5.44, 7.22], [4.62, 1.82, 10.08], [4.72, 3.33, 3.49], [2.5, 8.2, 2.42], [1.22, 6.84, 8.63], [9.78, 2.69, 8.02], [7.99, 2.67, 8.42], [0.92, 4.94, 8.41], [2.12, 3.51, 9.09], [3.78, 0.81, 5.43], [3.98, 1.71, 3.89], [4.64, 9.43, 8.63], [1.56, 8.95, 0.5], [5.65, 1.87, 2.93], [1.09, 7.15, 0.08], [3.57, 8.9, 7.29], [8.17, 6.36, 1.54], [6.91, 4.18, 8.12], [6.31, 6.03, 3.72], [1.73, 6.03, 7.21], [10.19, 8.45, 0.83], [2.55, 1.6, 2.76], [9.89, 7.94, 2.5], [5.93, 3.72, 6.61], [9.88, 6.68, 1.23], [6.93, 8.75, 2.8], [3.04, 1.46, 0.92], [2.96, 3.11, 3.47], [7.43, 7.98, 1.19], [2.1, 3.47, 6.05], [5.5, 6.82, 6.75], [4.62, 7.8, 7.93], [5.58, 7.72, 3.3], [0.33, 6.28, 2.85], [1.33, 7.98, 5.15], [8.3, 7.73, 2.76], [3.97, 4.1, 1.87], [2.81, 6.64, 1.24], [5.01, 5.16, 6.8], [6.8, 5.2, 2.22], [8.06, 6.03, 3.32], [3.5, 9.28, 5.53], [0.97, 1.98, 8.6]], "C": [[3.91, 5.71, 1.84], [9.56, 5.59, 3.94], [2.91, 8.2, 0.83], [9.81, 4.24, 7.98], [1.97, 3.75, 4.6], [4.56, 0.7, 1.07], [8.87, 6.38, 6.58], [1.21, 6.51, 5.76]], "Si": [[7.45, 0.69, 6.14], [0.96, 0.58, 3.37], [2.48, 5.64, 4.58], [7.33, 7.4, 6.12], [9.25, 1.92, 3.28], [5.38, 1.77, 6.74], [5.87, 5.16, 9.57], [1.83, 0.47, 9.77], [9.36, 2.69, 1.11], [7.7, 1.58, 10.15], [1.08, 3.92, 0.64], [4.03, 8.95, 3.59], [5.47, 4.61, 4.81], [4.58, 9.05, 0.42], [8.09, 9.14, 7.63], [8.43, 9.26, 10.14], [1.5, 10.05, 5.65], [9.95, 7.67, 7.46], [10.13, 3.82, 4.51], [7.19, 0.62, 3.6]]}}, "density": {"method": "It's an input.", "g_per_cm3": 2.23}, "pressure": {"method": "The static pressure at that density, in r²SCAN+rVV10 by our DFT code.", "known_error": "It was within 1.5 GPa of VASP's in 19 films. It depends on the quench, and isn't a prediction of a deposited film's stress.", "gpa": -5.4}, "thermal_conductivity": {"method": "Calculated by the harmonic theory of Allen and Feldman, in r²SCAN+rVV10 without spin, by our plane-wave PAW DFT code. That relaxed the cell's atoms again at its volume, to 0.003 eV/Å, and found its force constants by perturbation theory, at 500 eV and the k-point (¼, ¼, ¼). They were interpolated to 4×4×4 wavevectors. The long-ranged forces of the Born charges are left out in this cell, where the filled and empty levels at that k-point, which may be a defect's, lie within 0.5 eV, and the levels there are smeared by 0.05 eV. A mode's diffusivity sums its couplings to the others by the heat flux, and we gave that sum's delta function a Gaussian's standard deviation of 1.8 meV, which is four spacings of the lower half of the modes. The modes have Bose–Einstein statistics, and the structure is frozen at every temperature. Anharmonicity, the long free paths of sound waves, any electrons' heat and a film's interfaces are left out.", "known_error": "It failed its check, and can read far too low. For 17 films of silicon nitride, silicon and carbon at room temperature, it gave a median 0.7 of the measured value, and 0.4 to 1.0 for eight in ten. It told them apart no better than one constant does. Hydrogenated silicon came out at a third of the measured value, and a bulk diamond-like carbon at under a tenth. Three carbon films read 0.8 to 1.5 at room temperature, and 0.4 to 0.9 at 100 K.", "cautions": ["Some of these results are doubtful; see the notes after them."], "at_300_k_w_per_m_k": 0.984, "along_x_y_and_z_at_300_k_w_per_m_k": [1.0, 0.988, 0.962], "by_temperature_w_per_m_k": {"100 K": 0.398, "150 K": 0.619, "200 K": 0.783, "250 K": 0.9, "300 K": 0.984, "400 K": 1.09, "500 K": 1.15, "600 K": 1.18}, "notes_on_the_results": {"cautions": ["In this cell, halving or doubling the Gaussian changes the value at 100 K by 18%."]}}, "run_times": ["r²SCAN+rVV10 relaxation, perturbation theory and Allen–Feldman sums in our DFT code (100 atoms): 388 s on 16 vCPUs (AMD EPYC)."]}